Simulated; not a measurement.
{"material": "amorphous In₇₂Ga₂₈ oxide", "family": "amorphous oxide semiconductors", "design": {"base": "In", "second": "Ga", "second_percent": 28, "third": null, "third_percent": 0, "fourth": null, "fourth_percent": 0}, "nominal_atomic_percent": {"Ga": 11.2, "In": 28.8, "O": 60.0}, "method": "One cell of this glass, which learned potentials quenched from the melt and DFT then relaxed. One cell's values scatter about the glass's. Springs kept the hot anions from pairing. So fast a quench leaves more disorder than a real glass has, and the composition may really crystallise or unmix. VASP then calculated the cells in r²SCAN+rVV10 at one k-point, without spin. A cell counts as relaxed if no force is over 0.15 eV/Å. A learned potential proposes how the ions follow a strain or a field, and directions in which it slides are pinned. That can leave one cell's modulus a fifth too high. The moduli are Voigt's averages, an upper bound. Neighbours are counted within 1.32 times the cation's usual distance to its three nearest anions, and their means are over the cations. The mean bond length averages each kind of bond's median. The formation energy is from the elements' crystals and molecules, whose runs had their own cutoff and k-meshes, with no correction. The electrons' responses are plain r²SCAN's. ε∞ is from our DFT code, by perturbation theory on a 3×3×3 mesh, with the cells as VASP had relaxed them. The ions' part of κ is VASP's, with Born charges from a finite field at one k-point. The spectrum is VASP's, of independent electrons on a 3×3×3 mesh, with the empty bands raised by HSE06's shift. Tauc's line is fitted where α is 30,000 to 200,000 per cm, and no gap is given where it ends well below the cells' lowest transitions. The index is at 633 nm, from our DFT code's ε∞, with that spectrum's dispersion.", "check_against_measurements": {"summary": "Against measurements on dense films and bulk glasses of oxides and oxynitrides, this method's mean error, and its root-mean-square error in a change, were: density 1% low and 5% (45 cases); Young's modulus 18% low and 21% (29 cases); index 1% high and 3% (34 cases); dielectric constant κ 3% low and 37% (76 cases); Tauc gap 13% low and 23% (31 cases, and 1 with no value). Over amorphous materials of all sorts, they were 1% high and 2% for 50 bond lengths, and 1% high and 13% for 53 coordination numbers. No formation energy or thermal conductivity was compared. Those cases had ε∞ from VASP's finite field at one k-point, so the index and κ with our DFT code's ε∞ haven't been compared with measurements.", "properties": {"density": {"bar": "met", "least_change_taken_as_resolved": "12%"}, "Young's modulus": {"bar": "missed, with an error in a change of 21% (23% among films), against a bar of 11% and 64% for predicting no change", "least_change_taken_as_resolved": "26%"}, "refractive index": {"bar": "missed, with an error in a change of 4.1% among films, against a bar of 3.5% and 19% for predicting no change", "least_change_taken_as_resolved": "7%"}, "dielectric constant κ": {"bar": "missed, with an error in a change of 37% (45% among films), against a bar of 15% and 90% for predicting no change", "least_change_taken_as_resolved": "57%"}, "mean bond length": {"bar": "missed, with an error in a change of 2.7% among films, against a bar of 2% and 22% for predicting no change", "least_change_taken_as_resolved": "4%"}, "mean coordination number": {"bar": "missed, with an error in a change of 13% (15% among films), against a bar of 10% and 69% for predicting no change", "least_change_taken_as_resolved": "17%"}}}, "atoms_in_the_cell": {"Ga": 11, "In": 29, "O": 60}, "density_g_per_cm3": 6.289, "youngs_modulus_gpa": 100.244, "mean_coordination": 5.075, "mean_bond_length_angstrom": 2.08, "formation_energy_ev_per_atom": -1.821, "static_dielectric_constant": 13.298, "refractive_index": 2.121, "bulk_modulus_gpa": 86.206, "shear_modulus_gpa": 38.372, "electronic_dielectric_constant": 4.222, "hse06_gap_between_levels_at_gamma_ev": 2.223, "failures": [], "structure_from_the_learned_potential": {"cubic_cell_side_angstrom": 11.034, "positions_angstrom": {"Ga": [[9.638, 1.89, 10.68], [10.001, 4.802, 7.391], [3.282, 7.165, 5.21], [2.755, 8.345, 0.334], [4.2, 3.714, 2.984], [2.267, 6.127, 2.31], [6.398, 9.071, 4.668], [9.396, 7.292, 1.751], [5.349, 9.995, 9.731], [4.813, 7.119, 9.228], [7.867, 7.027, 8.612]], "In": [[2.27, 1.203, 3.902], [3.11, 1.082, 0.77], [10.975, 2.98, 2.475], [1.633, 6.825, 7.788], [0.02, 10.749, 1.185], [6.567, 6.249, 6.085], [1.511, 2.865, 8.834], [0.474, 8.819, 4.098], [5.922, 7.621, 1.333], [10.594, 9.644, 7.448], [9.322, 6.78, 5.129], [4.274, 4.496, 0.052], [6.285, 1.956, 0.513], [7.387, 0.001, 7.151], [5.585, 1.642, 5.254], [2.212, 10.285, 9.18], [7.624, 3.881, 3.433], [4.005, 4.733, 6.988], [4.035, 9.633, 3.134], [9.819, 2.099, 6.004], [8.539, 0.494, 2.959], [3.125, 10.146, 6.268], [8.223, 9.982, 10.652], [1.229, 4.013, 5.322], [4.476, 1.643, 8.635], [7.159, 3.596, 8.58], [10.512, 7.592, 10.054], [8.169, 4.806, 0.49], [0.714, 4.928, 0.006]], "O": [[4.888, 0.516, 10.681], [10.945, 3.101, 10.283], [9.4, 0.199, 6.823], [3.9, 8.179, 1.715], [8.034, 2.69, 10.375], [10.693, 8.254, 5.935], [3.699, 0.9, 5.468], [2.118, 7.27, 3.743], [2.22, 5.594, 6.152], [4.217, 2.794, 1.315], [6.985, 10.736, 9.085], [6.722, 10.855, 5.171], [4.212, 10.592, 8.187], [10.245, 7.346, 3.312], [5.203, 6.302, 10.818], [7.706, 5.599, 4.484], [3.229, 2.921, 7.557], [10.039, 6.105, 0.367], [8.997, 8.519, 8.928], [6.169, 7.506, 8.067], [1.879, 10.008, 0.321], [8.668, 6.198, 7.157], [0.371, 3.216, 7.148], [2.425, 4.211, 10.198], [6.014, 4.627, 7.24], [1.679, 6.91, 0.624], [3.796, 8.671, 9.844], [10.45, 5.025, 5.557], [0.051, 5.79, 8.719], [5.647, 3.248, 4.039], [6.187, 9.079, 2.87], [1.333, 10.789, 7.357], [2.54, 8.196, 6.554], [3.488, 6.137, 8.493], [8.331, 2.028, 4.374], [9.788, 8.822, 0.685], [1.348, 1.349, 1.915], [6.204, 1.766, 7.273], [0.885, 8.562, 8.923], [3.942, 5.348, 2.149], [2.465, 1.257, 9.77], [5.425, 3.14, 9.821], [7.421, 0.283, 1.222], [0.298, 2.242, 4.466], [9.798, 1.528, 1.505], [6.637, 3.799, 1.512], [1.158, 4.638, 2.059], [3.933, 0.534, 2.634], [7.558, 8.109, 5.618], [7.712, 6.647, 1.565], [10.027, 0.116, 10.279], [2.076, 10.112, 4.207], [8.85, 3.32, 7.415], [2.784, 3.278, 4.089], [4.653, 5.994, 5.32], [10.26, 10.325, 3.113], [4.528, 8.853, 5.03], [6.44, 8.83, 10.729], [7.855, 5.445, 9.586], [9.309, 4.19, 2.208]]}}, "structure_relaxed_by_dft": {"cubic_cell_side_angstrom": 11.011, "positions_angstrom": {"Ga": [[9.611, 1.862, 10.652], [9.985, 4.787, 7.39], [3.28, 7.163, 5.181], [2.741, 8.332, 0.334], [4.209, 3.723, 2.966], [2.25, 6.117, 2.303], [6.402, 9.058, 4.642], [9.371, 7.263, 1.767], [5.344, 9.959, 9.708], [4.792, 7.101, 9.195], [7.851, 7.019, 8.613]], "In": [[2.275, 1.216, 3.906], [3.097, 1.067, 0.773], [10.937, 2.946, 2.467], [1.616, 6.819, 7.749], [0.005, 10.713, 1.213], [6.548, 6.276, 6.087], [1.509, 2.853, 8.806], [0.472, 8.816, 4.114], [5.901, 7.573, 1.336], [10.563, 9.637, 7.472], [9.314, 6.783, 5.144], [4.26, 4.479, 0.027], [6.262, 1.943, 0.523], [7.364, 10.951, 7.105], [5.578, 1.657, 5.241], [2.212, 10.264, 9.16], [7.611, 3.905, 3.44], [3.991, 4.713, 6.927], [4.035, 9.625, 3.117], [9.8, 2.089, 5.996], [8.47, 0.465, 2.994], [3.121, 10.134, 6.253], [8.206, 9.948, 10.633], [1.217, 4.016, 5.287], [4.474, 1.629, 8.602], [7.134, 3.569, 8.547], [10.522, 7.582, 10.066], [8.146, 4.779, 0.485], [0.693, 4.907, 0.006]], "O": [[4.874, 0.494, 10.669], [10.919, 3.08, 10.261], [9.374, 0.191, 6.804], [3.89, 8.16, 1.712], [8.004, 2.672, 10.354], [10.697, 8.235, 5.964], [3.701, 0.913, 5.476], [2.107, 7.294, 3.72], [2.208, 5.601, 6.106], [4.191, 2.79, 1.301], [6.983, 10.696, 9.052], [6.752, 10.866, 5.079], [4.221, 10.558, 8.151], [10.235, 7.335, 3.328], [5.184, 6.283, 10.787], [7.679, 5.642, 4.471], [3.227, 2.916, 7.536], [10.001, 6.084, 0.369], [8.994, 8.503, 8.937], [6.153, 7.515, 8.035], [1.875, 10.002, 0.348], [8.657, 6.192, 7.153], [0.38, 3.214, 7.124], [2.405, 4.202, 10.176], [6.002, 4.622, 7.209], [1.64, 6.901, 0.608], [3.778, 8.655, 9.816], [10.423, 5.02, 5.542], [0.058, 5.775, 8.716], [5.652, 3.259, 4.034], [6.193, 9.05, 2.841], [1.326, 10.784, 7.344], [2.549, 8.191, 6.543], [3.473, 6.111, 8.448], [8.343, 2.056, 4.36], [9.776, 8.806, 0.71], [1.342, 1.338, 1.925], [6.21, 1.737, 7.251], [0.897, 8.548, 8.918], [3.941, 5.363, 2.132], [2.468, 1.252, 9.746], [5.411, 3.121, 9.792], [7.387, 0.265, 1.227], [0.306, 2.224, 4.459], [9.754, 1.489, 1.506], [6.61, 3.785, 1.518], [1.14, 4.622, 2.07], [3.954, 0.558, 2.642], [7.571, 8.155, 5.652], [7.684, 6.606, 1.584], [10.023, 0.088, 10.235], [2.076, 10.107, 4.199], [8.833, 3.302, 7.408], [2.805, 3.286, 4.099], [4.659, 5.99, 5.266], [10.213, 10.294, 3.148], [4.535, 8.854, 5.018], [6.436, 8.78, 10.706], [7.812, 5.425, 9.567], [9.287, 4.167, 2.198]]}}, "run_times": ["melt and quench on the learned potential PET-MAD-S 1.6 (100 atoms): 9,880 s on 4 vCPUs (Intel Xeon).", "r²SCAN response to a field in our DFT code, 4 runs (100 atoms): 27 to 31 s each on one H100."]}